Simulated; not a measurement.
{"formula": "Al3CrO6", "space_group": "Pc", "property": "effective masses", "method": {"name": "r²SCAN+U without spin–orbit coupling or phonons, as the bare bands' conductivity masses, averaged over each edge's carriers at 300 K", "program": "The DFT code and BoltzTraP2 26.3.1"}, "notes": ["A carrier's mass is the harmonic mean over directions.", "The distance to the next band is the least at one k-point, among the states within 0.1 eV of the edge.", "The moments are held in their order, which a real crystal may have lost at 300 K. Another order, even of nearly the same energy, can halve or double a heavy mass.", "Values are capped at 50 mₑ. A heavier mass is only rough, and the interpolation's noise can make it far too light.", "These masses can depend strongly on the U, and with the same U two codes differed by a quarter in one of our tests. Real carriers in such a crystal may hop as small polarons, which are left out.", "The remaining notes are on the crystal's structure and ground state.", "In our tests on oxides, the gap in r²SCAN with a U missed measured ones by 0.5 eV on average, and was about as often too wide as too narrow.", "r²SCAN+U can choose the wrong magnetic order, or give one to a crystal that really has none."], "caution": "Some of these results are doubtful; see the notes after them.", "values": {"electron_mass_mₑ": 4.2, "electron_masses_by_direction_mₑ": {"along c": 1.4, "along b": "over 50", "normal to the bc plane": "over 50"}, "electron_density_of_states_mass_mₑ": 8.0, "effective_density_of_conduction_states_at_300_K_per_cm3": 5.6e+20, "distance_to_the_next_conduction_band_of_its_spin_eV": 0.2, "hole_mass_mₑ": 6.8, "hole_masses_by_direction_mₑ": {"along c": 2.3, "normal to the bc plane": "over 50", "along b": "over 50"}, "hole_density_of_states_mass_mₑ": 12, "effective_density_of_valence_states_at_300_K_per_cm3": 1.1e+21, "distance_to_the_next_valence_band_of_its_spin_eV": 0.0}, "structure": {"cell": {"a": 5.186, "b": 4.821, "c": 7.096, "beta": 95.73}, "sites": [["Al", "2a", 0, 0.0016, 0], ["Al", "2a", 0.09, 0.4976, 0.7058], ["Al", "2a", 0.4932, 0.4983, 0.5025], ["Cr", "2a", 0.595, 0.0019, 0.2031], ["O", "2a", 0.141, 0.3429, 0.9496], ["O", "2a", 0.2842, 0.1994, 0.5972], ["O", "2a", 0.442, 0.3623, 0.2573], ["O", "2a", 0.6478, 0.1643, 0.9551], ["O", "2a", 0.7945, 0.3099, 0.599], ["O", "2a", 0.9555, 0.154, 0.2581]], "relaxed_in": "r²SCAN+U (U = 1 eV on Cr)", "starting_structure": "a calculated one from the Materials Project"}, "ground_state": {"method": "r²SCAN+U", "program": "dft", "energy_above_hull_meV_per_atom": 17, "magnetic_order": "antiferromagnetic"}, "notes_on_the_results": {"notes": ["Electrons: 1.44 mₑ along c, 81 along b and 210 normal to the bc plane, with a harmonic mean of 4.22. Their density-of-states mass, with all bands and valleys, is 7.96 mₑ. At the edge's own wavevector, the next band of its spin lies 0.32 eV higher. Among the states within 0.1 eV of the edge, that vertical distance falls to about 0.20 eV.", "Holes: 2.33 mₑ along c, 150 normal to the bc plane and 180 along b, with a harmonic mean of 6.80. Their density-of-states mass, with all bands and valleys, is 12.4 mₑ. At the edge's own wavevector, the next band of its spin lies 0.16 eV lower. Among the states within 0.1 eV of the edge, that vertical distance falls to zero.", "The magnetic cell is twice as large as the crystal's primitive cell. That folds the bands, so the next band can be the same one, brought from another wavevector."], "on_the_method": {"known_error": "We have no test on magnets or on bands as narrow as its electrons' and holes', whose masses depend strongly on the functional and the U, and whose real carriers often hop as small polarons."}}, "run_times": {"this_property": ["r²SCAN+U single point with band energies, 6 runs (40 atoms, 112 k-points, spin-polarised): from 37 s (bands at 1 k-point) to 3.2 min (bands at 271 k-points) on 16 vCPUs (AMD EPYC), summing to 14 min.", "BoltzTraP2, band interpolation and Boltzmann transport (40 atoms, 20 bands, 507 irreducible k-points): 8 s on 4 vCPUs (AMD EPYC).", "Together these used 3.7 vCPU-hours."]}}